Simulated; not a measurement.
{"material": "amorphous SiO₂/largely crystalline HfO₂ with an oxide layer of 75% Sn and 25% Mg", "family": "dipole layers between amorphous silica and largely crystalline hafnia", "design": {"dopant": "Sn", "codopant": "Mg", "share": 25}, "added_cations_1e14_per_cm2": {"Mg": 1.81, "Sn": 5.44}, "method": "Learned potentials made this structure. NEP89 quenched the two films, and PET-MAD relaxed them, and then, with every mass set to 25 u, melted the middle of the stack at 5000 K, held it at 3200 K for 4.5 ps, cooled it to 1400 K in 9 ps and then to 100 K, and relaxed it. r²SCAN at 500 eV (PAW, Γ point, dipole correction) then relaxed it for up to 12 steps, towards 0.12 eV/Å. Atoms tagged 0 stayed where the potentials put them, and those tagged 2 moved as one body. The undoped stacks' and crystalline oxides' values were calculated beforehand in the DFT code, with the same PAW files. A threshold shift is the vacuum step of a blank, which is the same stack with a layer of HfO₂, less this stack's.", "check_against_measurements": "This method missed its check: for six elements, differences between mean shifts were 0.32 V off, where 0.25 was allowed and predicting no change gives 0.44. That supports a large change's direction, and not its size. The other quantities are unchecked. No measured shift was compared for Sn.", "limits": "There is no silicon channel, gate metal or fixed charge, and the layer was put at the interface by hand. The potentials have no explicit long-range electrostatics. PET-MAD's energies favour large dipoles more than r²SCAN's do, so it probably exaggerates differences between layers. The slab's free faces can set its gap. The melt's height is fixed by an assumed volume for each oxide, which the added thickness mostly repeats.", "note": "This is one small glass. Its step scatters from glass to glass by 0.6 to 1.2 V, depending on the layer, so only the mean of many is a prediction. A state's shares are as the DFT code divides it among the atoms, and another division would give other shares.", "zero_of_the_shifts": "The blank only adds HfO₂ to HfO₂, which should shift nothing, yet its vacuum step lies 0.26 ± 0.05 V from that of the stack with no layer, for an unknown cause. So the zero of these shifts is unsure by about that much, and those from the blank were mostly more negative than the measured ones. This layer's mean shift is negative from the blank and positive from the stack with no layer, so the calculation doesn't show which way it moves a threshold.", "threshold_shift_of_all_cells_V": {"mean": -0.098, "standard_error": 0.077, "cells": 116, "mean_from_the_stack_with_no_layer": 0.179}, "r2SCAN": {"vacuum_step_hafnia_less_silica_eV": -0.937, "slab_gap_eV": 3.279, "highest_filled_state_shares": {"Si": 0.01, "O": 0.95, "Hf": 0.03, "Sn": 0.01, "Mg": 0.0}, "lowest_empty_state_shares": {"Si": 0.01, "O": 0.6, "Hf": 0.07, "Sn": 0.32, "Mg": 0.0}, "threshold_shift_V": -0.536, "largest_force_left_eV_per_angstrom": 0.106, "dopants": {"Mg": {"effective_coordination_number": 3.83, "oxygen_bond_angstrom": 1.992, "share_of_its_oxygens_on_Si": 0.88, "share_of_its_oxygens_on_Hf": 0.5}, "Sn": {"effective_coordination_number": 4.83, "oxygen_bond_angstrom": 2.032, "share_of_its_oxygens_on_Si": 0.26, "share_of_its_oxygens_on_Hf": 0.61}}, "Si_O_Si_bridges": 42, "oxygens_on_one_Si": 12, "O_O_bonds": 0}, "structure_from_the_learned_potentials": {"cell_angstrom": [10.5, 10.5, 29.0], "elements": "Si Si O O O O O Si O O Si O O O Si O O O Si O O Si Si O O O O Si O O O O Si O Si O Si O Si O O O O O Si O Si Si Si O O Si Si O O O O O O Si O O O O O Si O Si Si O Si O O O O Hf O Hf Hf Hf O O O O O O Hf Hf Hf O O O Hf Hf Hf O O O O O Hf O O O O Hf Hf O O Hf O Hf O O O Hf Hf O O O Hf Hf O O Hf O Hf Hf O Hf O Hf O O O O O O O O O O O O Sn O O O O O O Sn O Sn O O O Sn Sn Mg O O Mg O Sn O", "tags": "0001110101000000110010010001101100011110110111111000000001011011000101102221221221121121121221121121222211112222121212121211112221221111111122221111111111111111111111", "positions_angstrom": [[7.484, 8.54, 6.235], [7.099, 0.85, 6.224], [1.597, 6.34, 5.893], [5.946, 1.642, 11.841], [5.499, 4.347, 12.376], [7.893, 0.161, 11.655], [4.735, 9.194, 8.902], [1.748, 8.691, 11.416], [6.748, 2.186, 5.357], [0.486, 8.4, 10.521], [2.865, 2.581, 6.36], [6.34, 3.605, 7.468], [8.898, 7.745, 6.282], [1.711, 3.65, 5.923], [1.023, 4.974, 6.534], [5.766, 0.5, 7.123], [4.173, 6.19, 11.191], [9.063, 8.623, 13.202], [5.43, 6.338, 5.999], [4.28, 2.982, 5.72], [6.583, 8.442, 12.227], [6.027, 9.98, 8.374], [9.657, 0.68, 8.054], [7.952, 2.533, 10.266], [5.428, 6.012, 7.614], [2.886, 7.628, 7.85], [1.308, 4.886, 8.136], [1.566, 4.835, 14.419], [1.624, 5.759, 10.637], [9.919, 5.189, 6.343], [6.529, 0.427, 9.531], [8.095, 6.314, 12.623], [6.574, 5.019, 8.251], [10.076, 2.051, 8.848], [5.82, 3.424, 5.927], [1.753, 3.227, 10.097], [7.107, 1.255, 10.787], [3.168, 1.64, 13.102], [2.632, 6.03, 11.869], [6.456, 7.503, 5.569], [3.381, 1.23, 10.421], [9.948, 4.321, 10.032], [7.07, 8.876, 7.783], [2.247, 7.528, 12.426], [5.154, 4.776, 10.92], [6.353, 5.114, 9.857], [8.113, 7.84, 12.103], [3.293, 0.531, 11.91], [9.77, 8.224, 9.476], [3.097, 2.569, 7.96], [2.08, 8.963, 5.764], [1.762, 10.338, 6.594], [2.645, 7.499, 6.245], [8.332, 1.097, 7.244], [2.472, 10.2, 8.038], [7.482, 9.965, 5.424], [10.321, 6.966, 8.293], [2.974, 8.606, 10.328], [4.007, 6.961, 5.556], [1.01, 4.607, 9.686], [1.88, 10.167, 12.03], [2.395, 1.121, 5.839], [9.505, 9.752, 8.906], [4.266, 3.712, 10.049], [0.201, 0.15, 6.924], [9.241, 6.435, 7.172], [7.943, 5.784, 7.863], [9.564, 2.746, 10.267], [3.154, 8.936, 8.772], [8.558, 7.814, 10.49], [3.158, 2.634, 9.592], [5.884, 4.93, 5.271], [5.659, 4.172, 21.712], [5.661, 7.673, 21.706], [8.186, 0.679, 21.907], [8.139, 2.687, 18.36], [8.184, 7.677, 21.904], [4.402, 0.672, 23.29], [8.27, 9.164, 18.364], [9.652, 4.175, 23.302], [2.932, 7.669, 21.897], [1.728, 7.667, 17.961], [6.788, 4.258, 18.103], [0.412, 0.685, 21.708], [7.795, 2.353, 16.458], [4.425, 9.442, 19.075], [4.404, 4.17, 23.295], [0.495, 4.051, 19.548], [9.149, 9.854, 14.767], [5.692, 2.424, 23.67], [6.823, 7.726, 17.997], [0.408, 4.172, 21.719], [9.652, 7.676, 23.291], [6.441, 1.001, 16.133], [5.652, 0.696, 19.457], [3.253, 2.418, 23.724], [9.278, 7.28, 18.752], [1.728, 2.424, 20.062], [0.444, 9.427, 23.653], [8.356, 1.015, 14.013], [1.821, 9.423, 22.186], [0.41, 7.671, 21.708], [2.936, 0.675, 21.899], [3.254, 9.42, 23.711], [3.053, 2.448, 16.042], [0.747, 0.613, 19.587], [5.376, 4.33, 19.532], [6.963, 2.387, 20.014], [8.503, 5.93, 23.723], [9.656, 0.676, 23.293], [5.663, 0.682, 21.71], [1.816, 2.422, 22.198], [6.776, 5.977, 20.02], [5.692, 9.423, 23.657], [8.526, 3.701, 13.85], [7.068, 5.925, 22.195], [6.483, 10.48, 13.112], [8.184, 4.176, 21.916], [4.248, 4.242, 17.8], [3.254, 5.925, 23.721], [7.919, 5.961, 17.977], [7.071, 9.427, 22.194], [4.441, 2.42, 19.666], [1.203, 5.91, 20.08], [3.172, 2.494, 18.006], [9.26, 9.433, 16.668], [4.401, 7.67, 23.285], [1.816, 5.92, 22.198], [8.505, 9.426, 23.722], [0.53, 7.778, 19.584], [0.443, 5.927, 23.669], [7.068, 2.426, 22.2], [1.036, 3.246, 14.373], [1.787, 4.203, 18.086], [6.81, 9.376, 20.075], [2.132, 0.54, 18.089], [4.199, 6.104, 19.49], [9.257, 4.491, 18.65], [8.3, 6.035, 16.055], [10.198, 2.17, 11.629], [8.504, 2.425, 23.729], [5.692, 5.924, 23.662], [0.444, 2.422, 23.672], [2.933, 4.171, 21.913], [8.843, 5.551, 14.252], [2.879, 9.893, 15.608], [7.034, 9.797, 15.074], [7.319, 0.514, 18.173], [5.569, 1.385, 14.42], [0.338, 0.677, 14.469], [2.553, 4.971, 13.062], [3.082, 9.199, 17.475], [0.285, 5.792, 14.145], [5.467, 7.699, 19.544], [4.932, 1.142, 17.518], [1.73, 9.365, 20.138], [2.409, 5.361, 15.667], [2.25, 1.146, 14.901], [9.857, 2.316, 13.574], [4.984, 2.736, 13.175], [9.824, 9.653, 19.504], [9.95, 2.067, 18.975], [4.832, 8.209, 11.376], [4.161, 7.504, 17.14], [3.024, 5.882, 17.516], [4.505, 9.981, 12.23]]}, "structure_after_r2SCAN": {"cell_angstrom": [10.5, 10.5, 29.0], "elements": "Si Si O O O O O Si O O Si O O O Si O O O Si O O Si Si O O O O Si O O O O Si O Si O Si O Si O O O O O Si O Si Si Si O O Si Si O O O O O O Si O O O O O Si O Si Si O Si O O O O Hf O Hf Hf Hf O O O O O O Hf Hf Hf O O O Hf Hf Hf O O O O O Hf O O O O Hf Hf O O Hf O Hf O O O Hf Hf O O O Hf Hf O O Hf O Hf Hf O Hf O Hf O O O O O O O O O O O O Sn O O O O O O Sn O Sn O O O Sn Sn Mg O O Mg O Sn O", "tags": "0001110101000000110010010001101100011110110111111000000001011011000101102221221221121121121221121121222211112222121212121211112221221111111122221111111111111111111111", "positions_angstrom": [[7.484, 8.54, 6.235], [7.099, 0.85, 6.224], [1.597, 6.34, 5.893], [5.953, 1.571, 11.787], [5.529, 4.266, 12.382], [7.931, 0.113, 11.545], [4.735, 9.194, 8.902], [1.746, 8.602, 11.4], [6.748, 2.186, 5.357], [0.457, 8.368, 10.528], [2.865, 2.581, 6.36], [6.34, 3.605, 7.468], [8.898, 7.745, 6.282], [1.711, 3.65, 5.923], [1.023, 4.974, 6.534], [5.766, 0.5, 7.123], [4.19, 6.103, 11.16], [9.121, 8.4, 12.963], [5.43, 6.338, 5.999], [4.28, 2.982, 5.72], [6.594, 8.319, 12.056], [6.027, 9.98, 8.374], [9.657, 0.68, 8.054], [7.966, 2.547, 10.267], [5.428, 6.012, 7.614], [2.886, 7.628, 7.85], [1.308, 4.886, 8.136], [1.555, 4.704, 14.246], [1.635, 5.776, 10.568], [9.919, 5.189, 6.343], [6.534, 0.462, 9.485], [8.037, 6.134, 12.363], [6.574, 5.019, 8.251], [10.076, 2.051, 8.848], [5.82, 3.424, 5.927], [1.794, 3.221, 10.104], [7.133, 1.253, 10.747], [3.224, 1.543, 12.988], [2.643, 5.955, 11.81], [6.456, 7.503, 5.569], [3.375, 1.146, 10.324], [9.977, 4.297, 10.058], [7.07, 8.876, 7.783], [2.261, 7.441, 12.406], [5.187, 4.697, 10.927], [6.358, 5.09, 9.852], [8.095, 7.674, 11.905], [3.331, 0.442, 11.802], [9.791, 8.212, 9.424], [3.097, 2.569, 7.96], [2.08, 8.963, 5.764], [1.762, 10.338, 6.594], [2.645, 7.499, 6.245], [8.332, 1.097, 7.244], [2.472, 10.2, 8.038], [7.482, 9.965, 5.424], [10.321, 6.966, 8.293], [2.96, 8.516, 10.298], [4.007, 6.961, 5.556], [1.027, 4.581, 9.679], [1.919, 10.085, 11.986], [2.395, 1.121, 5.839], [9.524, 9.748, 8.892], [4.326, 3.617, 10.054], [0.201, 0.15, 6.924], [9.241, 6.435, 7.172], [7.943, 5.784, 7.863], [9.58, 2.725, 10.272], [3.154, 8.936, 8.772], [8.528, 7.733, 10.315], [3.177, 2.596, 9.582], [5.884, 4.93, 5.271], [5.896, 3.977, 21.363], [5.898, 7.477, 21.356], [8.423, 0.483, 21.557], [8.39, 2.518, 18.059], [8.42, 7.482, 21.554], [4.639, 0.477, 22.94], [8.476, 8.957, 18.094], [9.889, 3.979, 22.952], [3.169, 7.474, 21.547], [1.936, 7.475, 17.622], [7.002, 4.06, 17.786], [0.648, 0.49, 21.359], [8.082, 2.216, 16.166], [4.652, 9.258, 18.741], [4.64, 3.975, 22.946], [0.715, 3.852, 19.217], [9.264, 9.625, 14.518], [5.929, 2.229, 23.32], [7.02, 7.535, 17.682], [0.645, 3.977, 21.369], [9.889, 7.48, 22.941], [6.731, 0.83, 15.871], [5.887, 0.522, 19.131], [3.49, 2.223, 23.375], [9.489, 7.097, 18.427], [1.976, 2.219, 19.699], [0.681, 9.232, 23.303], [8.408, 0.843, 13.942], [2.057, 9.228, 21.836], [0.647, 7.476, 21.358], [3.173, 0.48, 21.55], [3.49, 9.225, 23.361], [3.172, 2.281, 15.76], [0.972, 0.411, 19.249], [5.6, 4.133, 19.201], [7.195, 2.198, 19.688], [8.739, 5.735, 23.374], [9.892, 0.481, 22.943], [5.9, 0.487, 21.361], [2.053, 2.227, 21.849], [6.996, 5.787, 19.68], [5.928, 9.228, 23.308], [8.505, 3.545, 13.561], [7.305, 5.73, 21.845], [6.506, 10.324, 12.951], [8.42, 3.98, 21.566], [4.452, 4.06, 17.472], [3.49, 5.73, 23.371], [8.122, 5.769, 17.686], [7.308, 9.232, 21.844], [4.672, 2.24, 19.355], [1.436, 5.718, 19.728], [3.378, 2.314, 17.729], [9.437, 9.222, 16.389], [4.638, 7.474, 22.935], [2.053, 5.724, 21.848], [8.742, 9.23, 23.372], [0.748, 7.579, 19.25], [0.679, 5.732, 23.32], [7.305, 2.231, 21.851], [0.993, 3.146, 14.302], [2.01, 4.008, 17.777], [7.027, 9.188, 19.739], [2.346, 0.337, 17.734], [4.41, 5.91, 19.174], [9.481, 4.313, 18.328], [8.392, 5.886, 15.757], [10.236, 2.07, 11.579], [8.741, 2.23, 23.379], [5.929, 5.728, 23.312], [0.681, 2.227, 23.322], [3.169, 3.976, 21.563], [8.858, 5.388, 13.954], [3.003, 9.637, 15.297], [7.155, 9.559, 14.838], [7.561, 0.338, 17.866], [5.632, 1.179, 14.296], [0.41, 0.513, 14.312], [2.548, 4.801, 12.899], [3.296, 8.99, 17.164], [0.294, 5.672, 13.898], [5.667, 7.507, 19.206], [5.176, 0.986, 17.217], [1.967, 9.167, 19.78], [2.439, 5.284, 15.437], [2.341, 0.91, 14.737], [9.878, 2.173, 13.519], [5.021, 2.633, 13.169], [10.048, 9.462, 19.194], [10.207, 1.892, 18.64], [4.828, 8.093, 11.266], [4.38, 7.308, 16.832], [3.217, 5.706, 17.227], [4.536, 9.877, 12.084]]}, "run_times": ["melt and quench of 2 cells with the learned potential PET-MAD, 64 runs (166 atoms): 2,126 to 6,181 s each on 4 vCPUs (AMD EPYC, Intel Xeon).", "r²SCAN relaxation, 127 runs (166 atoms): 137 to 1,280 s each on 16 vCPUs (AMD EPYC, Intel Xeon).", "HSE06 single point, 4 runs (166 atoms): 487 to 764 s each on 16 vCPUs (AMD EPYC, Intel Xeon)."]}